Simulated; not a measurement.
{"formula": "YMg3Rh4", "space_group": "P4/mmm", "property": "plasma frequency and Fermi velocity", "method": {"name": "r²SCAN", "program": "The DFT code and BoltzTraP2 26.3.1", "known_error": "In our tests on 28 metals, its plasma frequencies missed the measured ones by 13% in the median and were mostly too high, most of all in the magnets Fe and FeSn, at 1.7 and 2.6 times the measured."}, "notes": ["BoltzTraP2 interpolated the bands from 168 irreducible k-points. The sums over the Fermi surface are at 300 K, without spin–orbit coupling. The plasma frequency is Drude's, unscreened. All electrons are taken to have one mean free path λ, which isn't calculated. Correlations that make electrons heavier are left out."], "values": {"plasma_frequency_eV": 5.57, "rms_fermi_velocity_1e5_m_per_s": 6.37, "resistivity_times_mean_free_path_1e-16_ohm_m2": 10.4, "lowest_plasma_frequency_eV": 5.49, "highest_plasma_frequency_eV": 5.61, "resistivity_times_mean_free_path_along_best_axis_1e-16_ohm_m2": 10.4, "resistivity_times_mean_free_path_along_worst_axis_1e-16_ohm_m2": 10.4}, "structure": {"cell": {"a": 4.49, "c": 6.367}, "sites": [["Y", "1a", 0, 0, 0], ["Mg", "1b", 0, 0, 0.5], ["Mg", "1c", 0.5, 0.5, 0], ["Mg", "1d", 0.5, 0.5, 0.5], ["Rh", "4i", 0, 0.5, 0.2631]], "relaxed_in": "r²SCAN", "starting_structure": "a calculated one from the Alexandria database"}, "ground_state": {"method": "r²SCAN", "program": "dft", "energy_above_hull_meV_per_atom": 6, "magnetic_order": "none"}, "notes_on_the_results": {"notes": ["The plasma frequency is 5.61 eV in the ab plane and 5.49 along c, with a root mean square of 5.57. On their own k-mesh, these sums have 0.47 states per eV and atom at the Fermi level."]}, "run_times": {"this_property": ["r²SCAN single point with band energies, 2 runs (8 atoms, 360 k-points): 14 s (bands at 72 k-points) and 20 s (bands at 168 k-points) on 4 vCPUs (AMD EPYC).", "r²SCAN single point with band energies (8 atoms, 360 k-points, bands at 320 k-points): 10 s on 16 vCPUs (AMD EPYC).", "BoltzTraP2, band interpolation and Boltzmann transport, 2 runs (8 atoms, 6 bands): 9 s (72 irreducible k-points) and 12 s (168 irreducible k-points) on 4 vCPUs (AMD EPYC).", "Together these used 6.3 vCPU-minutes."]}}